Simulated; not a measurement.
{"formula": "EuCu", "space_group": "Pm-3m", "property": "orbital make-up of the electronic states", "method": {"name": "r²SCAN, with Löwdin's projections of the states", "program": "our DFT code", "known_error": "In our tests on 61 crystals, our DFT code and VASP agreed within 0.05 eV on a centre and 1 point on a share nine times in ten, but another choice of orbitals often changes a share by 10 to 60% of itself, and typically moves a centre by 0.1 eV, or by 0.3 for an early metal's d and 0.7 for a metal's p."}, "notes": ["Our DFT code projects the states on free atoms' orbitals, made orthogonal by Löwdin's method, and our own script averages over energy, so counts and shares are approximate.", "A shell's centre is the mean energy of the middle 80% of its filled states, over all its element's atoms, and its marks are the means around their 10% and 90% points. Its count includes its share of the bonds, so a formally empty shell has one too.", "Energies are from the Fermi level, and states are counted down to −12 eV, or −17 for Eu 5d. A shell may have gaps between its marks, so its centre is a mean and needn't be a level. Weight in a distant band can pull a mark far out, and the centre too.", "Densities of states are of both spins, and are converged to about 5%, except beside narrow peaks and in dips. Those at the Fermi level are averaged over about 0.1 eV, so beside a steep edge they take in its tail.", "The rest of the states lies in shells that aren't named, such as most elements' outer s, or in no orbital, as between the atoms. Most metals' empty p shells aren't projected on, so their neighbours' counts and shares take in part of that weight.", "The d shell of Eu is wide enough to take in part of the neighbours' states, so its weight in the filled states and at the Fermi level can be too high.", "These states are calculated without spin–orbit coupling, which would split Eu 4f.", "The remaining notes are on the crystal's structure and ground state.", "A real form can lie above another if it is made at high pressure or temperature. DFT can also misrank two forms, as r²SCAN puts rutile above anatase, and hcp Co above bcc.", "r²SCAN puts Eu's filled 4f levels too high, which narrows the gap of a compound of divalent Eu or closes it, and its volume can be 5% too small.", "r²SCAN can choose the wrong magnetic order in a metal."], "caution": "The crystal's structure or ground state is in some doubt; see the notes after the results.", "values": {"filled_shells": {"Eu 5d": {"electrons_per_atom": 1.8, "centre_eV": -2.1, "lower_mark_eV": -3.8, "upper_mark_eV": -0.3}, "Eu 4f": {"electrons_per_atom": 6.8, "centre_eV": -0.47, "lower_mark_eV": -0.7, "upper_mark_eV": -0.3}, "Cu 3d": {"electrons_per_atom": 9.7, "centre_eV": -2.94, "lower_mark_eV": -3.3, "upper_mark_eV": -2.6}}, "states_at_the_fermi_level_per_eV_per_atom": 1.03, "mean_states_per_eV_per_atom_in_ranges_from_the_fermi_level": {"−1.5 to 0 eV": 2.64, "−0.3 to 0 eV": 1.29, "0 to 0.3 eV": 0.85, "0 to 1.5 eV": 0.75}, "shares_at_the_fermi_level_percent": {"Eu 5d": 44, "Eu 4f": 34, "Cu 3d": 4, "the rest": 18}, "states_at_the_fermi_level_per_eV_per_atom_of_its_element": {"Eu 5d": 0.91, "Eu 4f": 0.7, "Cu 3d": 0.074}}, "structure": {"cell": {"a": 3.604}, "sites": [["Eu", "1a", 0, 0, 0], ["Cu", "1b", 0.5, 0.5, 0.5]], "relaxed_in": "r²SCAN", "starting_structure": "a calculated one from the Materials Project"}, "ground_state": {"method": "r²SCAN", "program": "our DFT code", "energy_above_hull_meV_per_atom": 77, "magnetic_order": "ferromagnetic"}, "notes_on_the_results": {"notes": ["Within 1.5 eV of the Fermi level the density of states, per eV and atom and averaged over about 0.1 eV, is highest (11.23) at −0.50 eV. It stays above half of that from −0.62 to −0.33 eV. Within 1.5 eV of the Fermi level it is lowest (0.18) at the lower end of that range.", "The remaining notes are on the crystal's structure and ground state.", "The crystal lies 77 meV per atom above another structure of this formula, one from the Materials Project in space group Pnma."]}, "run_times": {"this_property": ["Our DFT code, r²SCAN single point with density of states, 2 runs (2 atoms, 18×18×18 k-mesh for the density of states, spin-polarised): 20 s (10×10×10 k-mesh) and 29 s (15×15×15 k-mesh) on 4 vCPUs (AMD EPYC)."]}}